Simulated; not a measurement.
{"formula": "V4Cr2Ge3C3", "space_group": "C2/c", "property": "Bader charges", "method": {"name": "r²SCAN, with Bader's analysis of the density", "program": "our DFT code", "known_error": "In our tests on over 100 crystals, our DFT code's and VASP's mean charges of an element differed by 0.01 e in the median, and by about 0.3 e at most, in perchlorates, where our DFT code's match a calculation with all the electrons."}, "notes": ["A Bader charge is not an oxidation state: in a salt it's usually smaller, and in an alloy it also counts how the atoms share the space.", "Our own script averages the atoms' charges, and gives any maximum of the density on a bond between two like atoms of a non-metal or metalloid to those atoms.", "Electrons between the atoms, as in an electride, count as an atom's unless the density has a maximum there.", "The remaining notes are on the crystal's structure and ground state.", "r²SCAN puts the magnetic metals Cr, Fe and Co too low in energy beside many of their compounds, so one that has been made can seem unstable, most of all where that element is among its competing phases.", "r²SCAN can give a metal moments that are too large, or that the real one lacks, and can choose the wrong order."], "structure": {"cell": {"a": 8.958, "b": 5.175, "c": 12.45, "beta": 103.91}, "sites": [["V", "8f", 0.1138, 0.0867, 0.0885], ["V", "8f", 0.2223, 0.0821, 0.4112], ["Cr", "8f", 0.0519, 0.4183, 0.9115], ["Ge", "4e", 0, 0.9084, 0.25], ["Ge", "8f", 0.1636, 0.4196, 0.2502], ["C", "4c", 0.25, 0.25, 0], ["C", "8f", 0.0846, 0.2469, 0.5001]], "relaxed_in": "r²SCAN", "starting_structure": "a calculated one from the Open Quantum Materials Database"}, "values": {"mean_charges_e": {"V": 1.3, "Cr": 1.01, "Ge": -0.71, "C": -1.7}, "mean_basin_volumes_Å3": {"V": 8.9, "Cr": 9.3, "Ge": 18.0, "C": 10.6}}, "ground_state": {"method": "r²SCAN", "program": "our DFT code", "energy_above_hull_meV_per_atom": 31, "magnetic_order": "antiferromagnetic"}, "run_times": {"this_property": ["Our DFT code, r²SCAN single point with Bader charges (48 atoms, 192 k-points, spin-polarised): 13 min on 16 vCPUs (Intel Xeon)."]}}